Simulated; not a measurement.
{"formula": "BaCaFeF7", "space_group": "P2_1/c", "property": "electric field gradients and quadrupole couplings", "method": {"name": "r²SCAN+U (U = 2.5 eV on Fe)", "program": "dft", "known_error": "In our tests on 74 crystals, none a known magnet or with a U, 83 quadrupole couplings lay typically 10% from the measured ones, but small ones can be far off, and in four salts with nearly degenerate d orbitals Fe's Mössbauer splittings were mostly 1.6 to 3 times too large."}, "notes": ["The gradients are for atoms at rest. Vzz is the tensor's principal value of largest size. A coupling is the size of eQVzz/h, for the isotope's tabulated quadrupole moment Q (Stone, IAEA, INDC(NDS)-0833, 2021). A site's number counts its element's sites in the structure's order.", "The gradients are those of the magnetic state, whose order, uneven filling of the orbitals or slight distortion can give a site a gradient or an asymmetry that the structure's symmetry forbids. Where it makes a site's atoms differ, the largest is given. An NQR line leaves out the hyperfine field of that order, which would split it.", "The remaining notes are on the crystal's structure and ground state.", "In our tests on five chlorides and bromides, the gap in r²SCAN with a U was up to 1.5 eV too narrow. We have tested no fluoride, whose gap may be several eV too narrow.", "r²SCAN+U can choose the wrong magnetic order, or give one to a crystal that really has none."], "caution": "Some of these results are doubtful; see the notes after them.", "structure": {"cell": {"a": 5.561, "b": 10.857, "c": 9.468, "beta": 92.18}, "sites": [["Ba", "4e", 0.2291, 0.1547, 0.4781], ["Ca", "4e", 0.2193, 0.573, 0.363], ["Fe", "4e", 0.3008, 0.6532, 0.7042], ["F", "4e", 0.0211, 0.7375, 0.7725], ["F", "4e", 0.1044, 0.5214, 0.1459], ["F", "4e", 0.1518, -0.0119, 0.1094], ["F", "4e", 0.2181, 0.7349, 0.5256], ["F", "4e", 0.4087, 0.1083, 0.8997], ["F", "4e", 0.4013, 0.5553, 0.8611], ["F", "4e", 0.4951, 0.7072, 0.2734]], "relaxed_in": "r²SCAN+U (U = 2.5 eV on Fe)", "starting_structure": "a calculated one from the Materials Project"}, "values": {"sites": {"Ba": {"Vzz_1e21_V_per_m2": 6.63, "asymmetry": 0.48, "Vzz_axis": "at 68° to its shortest bond (to F)", "isotope": "137Ba", "quadrupole_coupling_size_MHz": 37.9, "highest_NQR_line_MHz": 19.6}, "Ca": {"Vzz_1e21_V_per_m2": 2.51, "asymmetry": 0.43, "isotope": "43Ca", "quadrupole_coupling_size_MHz": 2.48, "highest_NQR_line_MHz": 0.52}, "Fe": {"Vzz_1e21_V_per_m2": -2.7, "asymmetry": 0.96}, "F1": {"Vzz_1e21_V_per_m2": 6.25, "asymmetry": 0.25}, "F2": {"Vzz_1e21_V_per_m2": -1.9, "asymmetry": 0.54}, "F3": {"Vzz_1e21_V_per_m2": 6.0, "asymmetry": 0.27}, "F4": {"Vzz_1e21_V_per_m2": 4.78, "asymmetry": 0.11}, "F5": {"Vzz_1e21_V_per_m2": 5.28, "asymmetry": 0.36}, "F6": {"Vzz_1e21_V_per_m2": 6.57, "asymmetry": 0.22}, "F7": {"Vzz_1e21_V_per_m2": 5.29, "asymmetry": 0.04}}}, "ground_state": {"method": "r²SCAN+U", "program": "dft", "energy_above_hull_meV_per_atom": 27, "magnetic_order": "antiferromagnetic", "kind_of_order_is_decided_in_this_method": false}, "notes_on_the_results": {"notes": ["Where the asymmetry is near 1, Vzz's sign and axis say little.", "The remaining notes are on the crystal's structure and ground state.", "The crystal's relaxation moved far from the starting structure.", "Another structure of this formula, one built by analogy with a form of BaCaCrF₇, in space group P2/c, lies 24 meV per atom below the crystal.", "The magnetic order is undecided, since the lowest states are too close to rank with confidence.", "The gap depends on the order: in r²SCAN+U and on the same k-points, another state, with a net moment of 2.5 μB per formula unit, has a gap that is 0.06 eV narrower."]}, "run_times": {"this_property": ["r²SCAN+U single point with electric field gradients (40 atoms, 72 k-points, spin-polarised): 83 s on 16 vCPUs (AMD EPYC)."]}}